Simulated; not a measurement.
{"formula": "K2NiCl6", "space_group": "Fm-3m", "property": "electric field gradients and quadrupole couplings", "method": {"name": "r²SCAN+U+rVV10 (U = 2.4 eV on Ni)", "program": "dft", "known_error": "In our tests on 74 crystals, none a known magnet or with a U, 83 quadrupole couplings lay typically 10% from the measured ones, but small ones can be far off, and in four salts with nearly degenerate d orbitals Fe's Mössbauer splittings were mostly 1.6 to 3 times too large."}, "notes": ["The gradients are for atoms at rest. Vzz is the tensor's principal value of largest size. A coupling is the size of eQVzz/h, for the isotope's tabulated quadrupole moment Q (Stone, IAEA, INDC(NDS)-0833, 2021).", "The remaining notes are on the crystal's structure and ground state.", "In a compound of low-spin Fe, Co or Ni without moments, the gap in r²SCAN+U+rVV10 can be too wide as well as too narrow."], "values": {"sites": {"K": {"Vzz_1e21_V_per_m2": 0.0}, "Ni": {"Vzz_1e21_V_per_m2": 0.0}, "Cl": {"Vzz_1e21_V_per_m2": 26.7, "asymmetry": 0.0, "Vzz_axis": "along ⟨100⟩ (towards a neighbouring Ni)", "isotope": "35Cl", "quadrupole_coupling_size_MHz": 52.7, "highest_NQR_line_MHz": 26.3}}}, "structure": {"cell": {"a": 9.455}, "sites": [["K", "8c", 0.25, 0.25, 0.25], ["Ni", "4a", 0, 0, 0], ["Cl", "24e", 0.2354, 0, 0]], "relaxed_in": "r²SCAN+U+rVV10 (U = 2.4 eV on Ni)", "starting_structure": "a calculated one from the Alexandria database"}, "ground_state": {"method": "r²SCAN+U+rVV10", "program": "dft", "energy_above_hull_meV_per_atom": 72, "magnetic_order": "none"}, "notes_on_the_results": {"notes": ["Among the atoms of Cl, Vzz lies along 3 different directions.", "By Löwdin's projections, Cl's p orbital along the axis of Vzz holds 1.53 electrons, and the two across it 1.96 each on average. These counts move charge from anions to cations, so they compare only between sites with like neighbours, and to about 0.03 electron. In our tests such counts followed large changes of a gradient, but not always those of about 10%."]}, "run_times": {"this_property": ["r²SCAN+U+rVV10 single point with electric field gradients (9 atoms, 6×6×6 k-mesh): 18 s on 4 vCPUs (Intel Xeon).", "r²SCAN+U+rVV10 single point (9 atoms, 6×6×6 k-mesh): 16 s on 4 vCPUs (Intel Xeon).", "Together these used 2.3 vCPU-minutes."]}}